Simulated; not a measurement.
{"formula": "CaUPd6", "space_group": "P4/mmm", "property": "Bader charges", "method": {"name": "r²SCAN, with Bader's analysis of the density", "program": "our DFT code", "known_error": "In our tests on over 100 crystals, our DFT code's and VASP's mean charges of an element differed by 0.01 e in the median, and by about 0.3 e at most, in perchlorates, where our DFT code's match a calculation with all the electrons."}, "notes": ["Sites are numbered by element in the order of the structure's list, and are given only where an element's atoms differ by 0.05 e or more.", "A Bader charge is not an oxidation state: in a salt it's usually smaller, and in an alloy it also counts how the atoms share the space.", "Our own script averages the atoms' charges, and gives any maximum of the density on a bond between two like atoms of a non-metal or metalloid to those atoms.", "Electrons between the atoms, as in an electride, count as an atom's unless the density has a maximum there.", "The values leave out spin–orbit coupling.", "The remaining notes are on the crystal's structure and ground state.", "A partly filled 5f shell has several states in r²SCAN, and a calculation can end in one that is up to 0.1 eV per atom above the lowest, with another gap and another ranking of the magnetic orders. In our tests, r²SCAN's volumes for metals with moments on uranium ran from 4% too small to 7% too large.", "DFT can miss strong correlation in the 5f bands of uranium, so the real states at the Fermi level may be quite different.", "r²SCAN can give a metal moments that are too large, or that the real one lacks, and can choose the wrong order."], "caution": "The crystal's structure or ground state is in some doubt; see the notes after the results.", "values": {"mean_charges_e": {"Ca": 1.33, "U": 1.59, "Pd": -0.49}, "charges_of_unlike_sites_e": {"Pd1": -0.54, "Pd2": -0.44, "Pd3": -0.49}, "mean_basin_volumes_Å3": {"Ca": 11.7, "U": 17.5, "Pd": 18.2}}, "structure": {"cell": {"a": 4.116, "c": 8.163}, "sites": [["Ca", "1a", 0, 0, 0], ["U", "1b", 0, 0, 0.5], ["Pd", "1c", 0.5, 0.5, 0], ["Pd", "1d", 0.5, 0.5, 0.5], ["Pd", "4i", 0, 0.5, 0.258]], "relaxed_in": "r²SCAN", "starting_structure": "a calculated one from the Alexandria database"}, "ground_state": {"method": "r²SCAN", "program": "our DFT code", "energy_above_hull_meV_per_atom": 0, "magnetic_order": "antiferromagnetic"}, "notes_on_the_results": {"notes": ["The remaining notes are on the crystal's structure and ground state.", "The ground state's moments on uranium are the spins alone, without the orbital moments that spin–orbit coupling brings. The real moments on uranium, and their order, may be quite different, and in many such metals they vanish."]}, "run_times": {"this_property": ["Our DFT code, r²SCAN single point with Bader charges (16 atoms, 324 k-points, spin-polarised): 94 s on 16 vCPUs (Intel Xeon)."]}}